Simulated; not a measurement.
{"formula": "Zr2TiPt", "space_group": "P4/mmm", "property": "plasma frequency and Fermi velocity", "method": {"name": "r²SCAN", "program": "The DFT code and BoltzTraP2 26.3.1", "known_error": "In our tests on 28 metals, its plasma frequencies missed the measured ones by 13% in the median and were mostly too high, most of all in the magnets Fe and FeSn, at 1.7 and 2.6 times the measured."}, "notes": ["BoltzTraP2 interpolated the bands from 5600 irreducible k-points. The sums over the Fermi surface are at 300 K, without spin–orbit coupling. The plasma frequency is Drude's, unscreened. All electrons are taken to have one mean free path λ, which isn't calculated. Correlations that make electrons heavier are left out.", "These are the figures of the magnetic order that is given, and can change much with that order.", "The remaining notes are on the crystal's structure and ground state.", "r²SCAN can give a metal moments that are too large, or that the real one lacks, and can choose the wrong order."], "values": {"plasma_frequency_eV": 3.11, "rms_fermi_velocity_1e5_m_per_s": 3.02, "resistivity_times_mean_free_path_1e-16_ohm_m2": 16.8, "lowest_plasma_frequency_eV": 3.06, "highest_plasma_frequency_eV": 3.13, "resistivity_times_mean_free_path_along_best_axis_1e-16_ohm_m2": 16.3, "resistivity_times_mean_free_path_along_worst_axis_1e-16_ohm_m2": 17.9}, "structure": {"cell": {"a": 3.411, "c": 6.657}, "sites": [["Zr", "2g", 0, 0, 0.2579], ["Ti", "1c", 0.5, 0.5, 0], ["Pt", "1d", 0.5, 0.5, 0.5]], "relaxed_in": "r²SCAN", "starting_structure": "a calculated one from the Alexandria database"}, "ground_state": {"method": "r²SCAN", "program": "dft", "energy_above_hull_meV_per_atom": 83, "magnetic_order": "antiferromagnetic"}, "notes_on_the_results": {"notes": ["The plasma frequency is 3.13 eV in the ab plane and 3.06 along c, with a root mean square of 3.11. On their own k-mesh, these sums have 0.78 states per eV and atom at the Fermi level.", "The resistivity times λ is 16.3 × 10⁻¹⁶ Ω m² in the ab plane and 17.9 along c, with a harmonic mean of 16.8."]}, "run_times": {"this_property": ["r²SCAN single point with band energies, 20 runs (8 atoms, 1,568 k-points, spin-polarised): from 12 s (bands at 60 k-points) to 1.7 min (bands at 413 k-points) on 16 vCPUs, summing to 13 min.", "BoltzTraP2, band interpolation and Boltzmann transport, 5 runs (8 atoms, 14 bands): from 4 s (60 irreducible k-points) to 30 s (2,100 irreducible k-points) on 4 vCPUs (Intel Xeon), summing to 52 s.", "BoltzTraP2, band interpolation and Boltzmann transport (8 atoms, 14 bands, 5,600 irreducible k-points): 2.5 min on 32 vCPUs (AMD EPYC).", "Together these used 5.0 vCPU-hours."]}}